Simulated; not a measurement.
{"formula": "Sr2CuNpS5", "space_group": "Cmc2_1", "property": "orbital make-up of the electronic states", "method": {"name": "r²SCAN, with Löwdin's projections of the states", "program": "our DFT code", "known_error": "In our tests on 61 crystals, our DFT code and VASP agreed within 0.05 eV on a centre and 1 point on a share nine times in ten, but another choice of orbitals often changes a share by 10 to 60% of itself, and typically moves a centre by 0.1 eV, or by 0.3 for an early metal's d and 0.7 for a metal's p."}, "notes": ["Our DFT code projects the states on free atoms' orbitals, made orthogonal by Löwdin's method, and our own script averages over energy, so counts and shares are approximate.", "A shell's centre is the mean energy of the middle 80% of its filled states, over all its element's atoms, and its marks are the means around their 10% and 90% points. Its count includes its share of the bonds, so a formally empty shell has one too.", "Energies are from the valence-band top, and states are counted down to −12 eV, or −17 for Np 6d and S 3p. A shell may have gaps between its marks, so its centre is a mean and needn't be a level. Weight in a distant band can pull a mark far out, and the centre too.", "In reality the 5f states of Np are much changed by spin–orbit coupling and by correlation, which are left out, so their figures are only a rough guide.", "The shares of the highest filled and the lowest empty state are means over any states that are degenerate with them. Those within 0.3 eV can differ, since a flatter band nearby can outweigh that state.", "The rest of the states lies in shells that aren't named, such as most elements' outer s, or in no orbital, as between the atoms. Most metals' empty p shells aren't projected on, so their neighbours' counts and shares take in part of that weight.", "The empty d shell of Sr is projected on for the shares, and not for the counts.", "The d shells of Sr and Np are wide enough to take in part of the neighbours' states, so their weight in the filled states can be too high.", "The remaining notes are on the crystal's structure and ground state.", "A partly filled 5f shell has several states in r²SCAN, and a calculation can end in one that is up to 0.1 eV per atom above the lowest, with another gap and another ranking of the magnetic orders.", "The ground state's moments on neptunium are the spins alone, without the orbital moments that spin–orbit coupling brings. The real moments on neptunium, and their order, may be quite different, or they may vanish.", "r²SCAN puts the filled 5f levels of neptunium too high and the empty ones too low, so the real gap may be much wider than r²SCAN's.", "With spin–orbit coupling a gap in r²SCAN is usually too narrow, so it needn't be nearer the real one than the gap without.", "r²SCAN can choose the wrong magnetic order, or give one to a crystal that really has none."], "structure": {"cell": {"a": 4.006, "b": 17.054, "c": 12.376}, "sites": [["Sr", "4a", 0, 0.1111, 0], ["Sr", "4a", 0, 0.1173, 0.3608], ["Cu", "4a", 0, 0.4351, 0.2643], ["Np", "4a", 0, 0.1992, 0.6702], ["S", "4a", 0, 0.0491, 0.6729], ["S", "4a", 0, 0.2968, 0.0243], ["S", "4a", 0, 0.3035, 0.318], ["S", "4a", 0, 0.3511, 0.6785], ["S", "4a", 0, 0.501, 0.4218]], "relaxed_in": "r²SCAN", "starting_structure": "a calculated one from the Alexandria database"}, "values": {"filled_shells": {"Cu 3d": {"electrons_per_atom": 9.6, "centre_eV": -2.17, "lower_mark_eV": -3.7, "upper_mark_eV": -0.6}, "Np 6d": {"electrons_per_atom": 2.5, "centre_eV": null, "lower_mark_eV": null, "upper_mark_eV": -1.7}, "Np 5f": {"electrons_per_atom": 4.0, "centre_eV": -1.19, "lower_mark_eV": -2.6, "upper_mark_eV": -0.4}, "S 3p": {"electrons_per_atom": 4.9, "centre_eV": -2.48, "lower_mark_eV": -4.1, "upper_mark_eV": -0.8}}, "shares_within_0.3_eV_of_the_valence_band_top_percent": {"S 3p": 46, "Cu 3d": 27, "Np 5f": 21, "Sr 4d": 3, "Np 6d": 2, "the rest": 2}, "shares_within_0.3_eV_of_the_conduction_band_bottom_percent": {"Np 5f": 47, "S 3p": 38, "Cu 3d": 10, "Sr 4d": 2, "Np 6d": 1, "the rest": 2}, "shares_of_the_highest_filled_state_percent": {"S 3p": 51, "Cu 3d": 31, "Np 5f": 10, "Np 6d": 4, "Sr 4d": 3, "the rest": 1}, "shares_of_the_lowest_empty_state_percent": {"Np 5f": 57, "S 3p": 32, "Cu 3d": 5, "Sr 4d": 3, "Np 6d": 1, "the rest": 3}}, "ground_state": {"method": "r²SCAN", "program": "our DFT code", "energy_above_hull_meV_per_atom": 45, "magnetic_order": "antiferromagnetic"}, "notes_on_the_results": {"notes": ["Part of Np 6d lies far down, among the s bands, which pull its lower mark down to −12.6 eV, and can pull its centre too, which comes out at −4.80 eV, so neither is given as a value."]}, "run_times": {"this_property": ["Our DFT code, r²SCAN single point with density of states, 2 runs (18 atoms, 192 k-points, 980-point k-mesh for the density of states, spin-polarised): 11 to 13 min each on 16 vCPUs (Intel Xeon).", "Of these, the runs added for the analysis of the shells (methods run: r²SCAN) used 3.0 vCPU-hours.", "Of these, the runs added for the analysis of the band edges (methods run: r²SCAN) used 3.4 vCPU-hours.", "A calculation may also rest on runs that weren't added for it."]}}